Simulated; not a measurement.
{"material": "amorphous SiO₂/largely crystalline HfO₂ with an oxide layer of Pb", "family": "dipole layers between amorphous silica and largely crystalline hafnia", "design": {"dopant": "Pb", "codopant": null, "share": 50}, "added_cations_1e14_per_cm2": {"Pb": 7.26}, "method": "Learned potentials made this structure. NEP89 quenched the two films, and PET-MAD relaxed them, and then, with every mass set to 25 u, melted the middle of the stack at 5000 K, held it at 3200 K for 4.5 ps, cooled it to 1400 K in 9 ps and then to 100 K, and relaxed it. r²SCAN at 500 eV (PAW, Γ point, dipole correction) then relaxed it for up to 12 steps, towards 0.12 eV/Å. Atoms tagged 0 stayed where the potentials put them, and those tagged 2 moved as one body. The undoped stacks' and crystalline oxides' values were calculated beforehand in the DFT code, with the same PAW files. A threshold shift is the vacuum step of a blank, which is the same stack with a layer of HfO₂, less this stack's.", "check_against_measurements": "This method missed its check: for six elements, differences between mean shifts were 0.32 V off, where 0.25 was allowed and predicting no change gives 0.44. That supports a large change's direction, and not its size. The other quantities are unchecked. No measured shift was compared for Pb.", "limits": "There is no silicon channel, gate metal or fixed charge, and the layer was put at the interface by hand. The potentials have no explicit long-range electrostatics. PET-MAD's energies favour large dipoles more than r²SCAN's do, so it probably exaggerates differences between layers. The slab's free faces can set its gap. The melt's height is fixed by an assumed volume for each oxide, which the added thickness mostly repeats.", "note": "This is one small glass. Its step scatters from glass to glass by 0.6 to 1.2 V, depending on the layer, so only the mean of many is a prediction. A state's shares are as the DFT code divides it among the atoms, and another division would give other shares.", "zero_of_the_shifts": "The blank only adds HfO₂ to HfO₂, which should shift nothing, yet its vacuum step lies 0.26 ± 0.05 V from that of the stack with no layer, for an unknown cause. So the zero of these shifts is unsure by about that much, and those from the blank were mostly more negative than the measured ones.", "threshold_shift_of_all_cells_V": {"mean": -0.876, "standard_error": 0.071, "cells": 128, "mean_from_the_stack_with_no_layer": -0.611}, "r2SCAN": {"vacuum_step_hafnia_less_silica_eV": -0.669, "slab_gap_eV": 2.997, "highest_filled_state_shares": {"O": 0.65, "Si": 0.0, "Hf": 0.02, "Pb": 0.32}, "lowest_empty_state_shares": {"O": 0.35, "Si": 0.01, "Hf": 0.03, "Pb": 0.62}, "threshold_shift_V": -0.919, "largest_force_left_eV_per_angstrom": 0.118, "dopants": {"Pb": {"effective_coordination_number": 3.03, "oxygen_bond_angstrom": 2.273, "share_of_its_oxygens_on_Si": 0.24, "share_of_its_oxygens_on_Hf": 0.71}}, "Si_O_Si_bridges": 46, "oxygens_on_one_Si": 4, "O_O_bonds": 0}, "structure_from_the_learned_potentials": {"cell_angstrom": [10.5, 10.5, 30.0], "elements": "O Si O O Si O O O O O O O Si Si O O Si Si O O Si O O O O O O Si Si O Si Si O Si Si Si O Si O O O Si Si O O O O O Si Si O O Si Si O O O O O O Si O O O O Si O O O O Si O O O O Hf O O Hf O O O O O O O Hf O O O O O O Hf O O O O Hf O O O Hf Hf O O Hf Hf O O O O O O O O Hf O Hf O Hf Hf O Hf O Hf O Hf O Hf Hf O Hf O O Hf O Hf Hf O O Hf O Hf Pb O O Pb O Pb O Pb Pb Pb Pb O O O Pb O", "tags": "1110101000100111000001001001111110110001010111110001001000010100101100101222221122111122212121221122121111222111111212221222212121112121222112111111111111111111", "positions_angstrom": [[2.045, 5.609, 10.258], [1.775, 6.836, 11.338], [10.385, 1.516, 10.696], [10.174, 3.996, 5.39], [6.39, 1.67, 11.884], [6.128, 1.006, 5.867], [5.807, 1.776, 10.367], [4.032, 7.667, 8.491], [0.287, 7.834, 7.705], [8.171, 8.088, 8.055], [3.6, 9.67, 13.077], [9.475, 1.37, 5.781], [5.433, 10.312, 6.762], [2.974, 4.352, 9.69], [9.752, 8.334, 9.977], [9.304, 9.879, 11.828], [9.619, 8.668, 8.455], [2.504, 10.096, 7.023], [2.319, 4.42, 5.768], [2.261, 8.677, 6.221], [0.765, 8.012, 6.161], [6.801, 7.024, 10.073], [1.303, 0.606, 6.65], [10.314, 9.224, 5.55], [8.252, 7.448, 12.152], [5.412, 8.695, 6.444], [7.575, 3.194, 5.691], [2.859, 5.531, 13.95], [4.841, 9.491, 12.094], [4.294, 4.338, 10.686], [6.737, 7.042, 11.679], [8.972, 0.8, 11.037], [10.121, 4.066, 9.99], [4.936, 7.294, 7.187], [5.068, 4.399, 12.121], [0.611, 2.995, 10.715], [6.409, 2.52, 7.994], [6.594, 1.3, 9.055], [6.242, 6.45, 7.634], [2.034, 3.021, 9.884], [8.523, 5.543, 8.613], [9.535, 8.263, 11.555], [10.264, 0.127, 6.434], [8.044, 0.788, 9.683], [0.999, 5.879, 18.966], [2.563, 6.512, 12.702], [6.207, 5.573, 12.158], [5.709, 8.12, 12.303], [9.132, 2.937, 6.098], [0.816, 5.0, 6.022], [6.099, 10.469, 8.245], [2.341, 8.115, 10.549], [6.217, 2.586, 6.369], [9.75, 4.507, 8.487], [0.962, 3.344, 12.223], [9.269, 3.171, 7.702], [0.504, 5.069, 7.62], [4.152, 6.164, 6.31], [0.719, 6.55, 5.457], [4.465, 9.518, 10.486], [3.755, 4.588, 6.541], [4.038, 4.546, 13.36], [2.544, 9.824, 8.615], [3.454, 4.271, 8.104], [0.314, 7.326, 11.945], [7.463, 6.754, 8.627], [5.807, 3.008, 12.561], [8.019, 1.676, 12.056], [3.888, 0.28, 6.621], [4.923, 3.544, 6.042], [3.386, 8.77, 9.523], [9.679, 10.195, 7.897], [3.904, 0.694, 20.901], [2.749, 2.441, 22.59], [0.023, 2.433, 22.785], [4.153, 7.683, 23.08], [2.781, 0.684, 24.541], [8.033, 0.685, 24.542], [10.372, 4.158, 19.233], [1.516, 1.359, 14.514], [0.017, 5.93, 22.79], [8.027, 4.184, 24.556], [8.983, 2.378, 19.0], [1.346, 4.173, 20.763], [1.382, 0.634, 20.691], [9.146, 9.428, 19.041], [9.4, 4.18, 23.081], [2.777, 4.182, 24.551], [0.342, 0.678, 24.6], [9.1, 4.219, 20.863], [2.74, 5.927, 22.593], [3.754, 2.445, 18.922], [7.99, 5.928, 22.595], [5.102, 4.173, 19.178], [8.0, 2.444, 22.595], [0.023, 9.428, 22.782], [3.482, 6.285, 15.256], [3.893, 7.663, 20.919], [1.49, 2.432, 24.173], [8.03, 7.681, 24.546], [1.387, 7.77, 20.605], [5.588, 7.688, 24.61], [10.428, 7.724, 19.148], [10.408, 0.689, 19.227], [10.072, 0.744, 17.144], [8.978, 6.058, 18.874], [4.153, 4.184, 23.08], [6.742, 2.436, 24.178], [5.269, 9.432, 22.789], [1.016, 2.457, 18.976], [9.139, 0.72, 20.958], [3.676, 5.946, 18.941], [9.129, 7.63, 20.944], [3.879, 4.194, 20.898], [1.642, 4.686, 14.587], [0.338, 7.681, 24.605], [2.454, 2.43, 20.488], [5.593, 0.684, 24.603], [9.405, 7.679, 23.078], [5.586, 4.184, 24.609], [5.01, 7.503, 19.101], [4.159, 0.686, 23.077], [2.778, 7.681, 24.548], [6.737, 5.933, 24.181], [5.274, 2.436, 22.788], [7.646, 2.444, 20.49], [5.266, 5.936, 22.794], [7.9, 9.435, 20.555], [2.747, 9.431, 22.592], [2.403, 5.933, 20.518], [7.694, 5.953, 20.432], [6.598, 4.197, 20.742], [1.489, 9.428, 24.173], [6.622, 7.896, 20.295], [7.999, 9.431, 22.593], [2.594, 9.469, 20.425], [0.335, 4.18, 24.607], [9.41, 0.68, 23.075], [6.74, 9.433, 24.175], [6.326, 2.553, 18.883], [10.437, 7.69, 17.088], [1.486, 5.928, 24.177], [4.06, 9.424, 18.93], [5.083, 0.878, 19.024], [2.514, 4.724, 16.927], [1.222, 9.526, 18.728], [5.85, 0.258, 12.447], [8.493, 2.271, 16.811], [6.274, 5.853, 18.921], [5.634, 5.859, 15.807], [5.644, 0.362, 17.22], [0.868, 9.71, 16.295], [9.084, 6.07, 16.538], [2.836, 1.335, 12.869], [0.145, 3.046, 14.221], [9.96, 4.118, 17.16], [5.348, 7.72, 17.109], [6.638, 0.514, 20.321], [4.366, 9.477, 16.232], [4.783, 4.342, 17.111]]}, "structure_after_r2SCAN": {"cell_angstrom": [10.5, 10.5, 30.0], "elements": "O Si O O Si O O O O O O O Si Si O O Si Si O O Si O O O O O O Si Si O Si Si O Si Si Si O Si O O O Si Si O O O O O Si Si O O Si Si O O O O O O Si O O O O Si O O O O Si O O O O Hf O O Hf O O O O O O O Hf O O O O O O Hf O O O O Hf O O O Hf Hf O O Hf Hf O O O O O O O O Hf O Hf O Hf Hf O Hf O Hf O Hf O Hf Hf O Hf O O Hf O Hf Hf O O Hf O Hf Pb O O Pb O Pb O Pb Pb Pb Pb O O O Pb O", "tags": "1110101000100111000001001001111110110001010111110001001000010100101100101222221122111122212121221122121111222111111212221222212121112121222112111111111111111111", "positions_angstrom": [[2.043, 5.623, 10.24], [1.779, 6.85, 11.325], [10.392, 1.539, 10.684], [10.174, 3.996, 5.39], [6.391, 1.677, 11.871], [6.128, 1.006, 5.867], [5.802, 1.773, 10.358], [4.032, 7.667, 8.491], [0.287, 7.834, 7.705], [8.171, 8.088, 8.055], [3.58, 9.74, 13.031], [9.475, 1.37, 5.781], [5.433, 10.312, 6.762], [2.981, 4.364, 9.698], [9.758, 8.344, 9.975], [9.324, 9.907, 11.817], [9.619, 8.668, 8.455], [2.504, 10.096, 7.023], [2.319, 4.42, 5.768], [2.261, 8.677, 6.221], [0.765, 8.012, 6.161], [6.806, 7.061, 10.063], [1.303, 0.606, 6.65], [10.314, 9.224, 5.55], [8.249, 7.492, 12.143], [5.412, 8.695, 6.444], [7.575, 3.194, 5.691], [2.924, 5.606, 13.95], [4.835, 9.512, 12.08], [4.297, 4.362, 10.699], [6.738, 7.07, 11.67], [8.981, 0.826, 11.02], [10.124, 4.079, 9.988], [4.936, 7.294, 7.187], [5.105, 4.428, 12.123], [0.618, 3.017, 10.723], [6.409, 2.52, 7.994], [6.594, 1.3, 9.055], [6.242, 6.45, 7.634], [2.041, 3.037, 9.893], [8.523, 5.543, 8.613], [9.542, 8.289, 11.549], [10.264, 0.127, 6.434], [8.051, 0.797, 9.666], [1.071, 6.347, 18.951], [2.578, 6.531, 12.672], [6.268, 5.578, 12.118], [5.684, 8.124, 12.293], [9.132, 2.937, 6.098], [0.816, 5.0, 6.022], [6.099, 10.469, 8.245], [2.338, 8.124, 10.534], [6.217, 2.586, 6.369], [9.75, 4.507, 8.487], [0.949, 3.381, 12.225], [9.269, 3.171, 7.702], [0.504, 5.069, 7.62], [4.152, 6.164, 6.31], [0.719, 6.55, 5.457], [4.481, 9.519, 10.468], [3.755, 4.588, 6.541], [4.128, 4.641, 13.386], [2.544, 9.824, 8.615], [3.454, 4.271, 8.104], [0.32, 7.352, 11.943], [7.463, 6.754, 8.627], [5.817, 3.02, 12.544], [8.021, 1.701, 12.024], [3.888, 0.28, 6.621], [4.923, 3.544, 6.042], [3.392, 8.775, 9.52], [9.679, 10.195, 7.897], [3.967, 1.172, 20.877], [2.806, 2.92, 22.577], [0.081, 2.911, 22.772], [4.21, 8.161, 23.067], [2.839, 1.163, 24.528], [8.09, 1.163, 24.528], [10.434, 4.63, 19.231], [1.416, 1.395, 14.463], [0.074, 6.408, 22.776], [8.084, 4.662, 24.543], [9.048, 2.854, 19.004], [1.402, 4.644, 20.75], [1.445, 1.103, 20.668], [9.192, 9.895, 18.998], [9.457, 4.658, 23.067], [2.834, 4.66, 24.538], [0.4, 1.156, 24.587], [9.16, 4.688, 20.862], [2.798, 6.406, 22.58], [3.818, 2.937, 18.901], [8.048, 6.406, 22.582], [5.188, 4.653, 19.188], [8.057, 2.922, 22.582], [0.081, 9.906, 22.768], [3.479, 6.482, 15.203], [3.957, 8.134, 20.898], [1.548, 2.911, 24.159], [8.087, 8.159, 24.532], [1.446, 8.24, 20.596], [5.646, 8.166, 24.597], [10.487, 8.191, 19.131], [10.473, 1.154, 19.192], [10.116, 1.247, 17.126], [9.044, 6.491, 18.884], [4.21, 4.662, 23.067], [6.799, 2.914, 24.164], [5.327, 9.91, 22.775], [1.088, 2.928, 18.958], [9.212, 1.186, 20.937], [3.744, 6.399, 18.929], [9.196, 8.111, 20.922], [3.94, 4.668, 20.89], [1.769, 4.696, 14.601], [0.396, 8.159, 24.592], [2.515, 2.904, 20.472], [5.65, 1.162, 24.59], [9.462, 8.157, 23.064], [5.643, 4.662, 24.596], [5.065, 7.965, 19.098], [4.216, 1.164, 23.063], [2.835, 8.159, 24.534], [6.794, 6.411, 24.167], [5.332, 2.915, 22.774], [7.721, 2.916, 20.493], [5.324, 6.414, 22.781], [7.97, 9.91, 20.538], [2.805, 9.909, 22.579], [2.465, 6.403, 20.504], [7.758, 6.435, 20.43], [6.662, 4.675, 20.732], [1.547, 9.906, 24.159], [6.691, 8.384, 20.26], [8.057, 9.909, 22.58], [2.633, 9.938, 20.406], [0.393, 4.658, 24.593], [9.467, 1.158, 23.062], [6.797, 9.911, 24.161], [6.403, 3.02, 18.883], [10.439, 8.094, 17.087], [1.543, 6.406, 24.163], [4.099, 9.894, 18.906], [5.148, 1.365, 19.035], [2.624, 5.024, 16.975], [1.258, 9.979, 18.708], [5.883, 0.253, 12.425], [8.471, 2.751, 16.844], [6.344, 6.34, 18.914], [5.662, 6.343, 15.78], [5.674, 0.816, 17.232], [0.779, 10.12, 16.206], [9.081, 6.48, 16.564], [2.866, 1.43, 12.929], [0.165, 3.197, 14.28], [9.998, 4.561, 17.162], [5.297, 8.171, 17.086], [6.711, 0.98, 20.3], [4.276, 9.965, 16.37], [4.902, 4.803, 17.113]]}, "run_times": ["melt and quench of 2 cells with the learned potential PET-MAD, 64 runs (160 atoms): 1,930 to 5,071 s each on 4 vCPUs (AMD EPYC, Intel Xeon).", "r²SCAN relaxation, 128 runs (160 atoms): 90 to 915 s each on 16 vCPUs (AMD EPYC, Intel Xeon).", "HSE06 single point, 4 runs (160 atoms): 415 to 471 s each on 16 vCPUs (AMD EPYC)."]}